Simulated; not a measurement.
{"subject": "Diffusion of one Pt adatom on Ag(111) under 1.5% of biaxial tension", "series": ["Adatoms on Ag(111) under 1.5% of biaxial tension, in which the adatom changes", "Pt adatoms on Ag(111), under strain, in which the biaxial strain changes"], "substrate": "The cell has Ag₆₄ and one adatom, in 11.70 × 11.70 Å at 60°, and is 22.6 Å high. It was cut from the fcc crystal (a = 4.077 Å in r²SCAN+rVV10), with close-packed rows along x, and its lowest 32 atoms are held. The clean slab was relaxed in each semilocal method, also from one random shake, which found nothing lower by over 0.02 eV. No other reconstruction was tried, whatever the real face does.", "method": {"r²SCAN+rVV10": "Plane-wave PAW in the DFT code, with a cutoff of 570 eV (the middle of a smooth one), 3 × 3 k-points centred on Γ, Gaussian smearing of 0.15 eV extrapolated to zero, and a dipole correction. Sites and saddles were run without spin, unless a test of each found a lower magnetic state. Each site and saddle is converged to 0.03 eV/Å on DFT's own forces, and each saddle's DFT curvature along its path is negative or nearly zero, unless a doubt says otherwise. Forces had an SCF tolerance of 1e-6 eV an atom, which is looser than the default. Each energy had the default, and the program's search for lower electronic states.", "PBEsol": "Converged in the same way at its own lattice constant (-0.6%), with a cutoff of 420 eV. Its points began at r²SCAN+rVV10's, and it had no search of its own for other sites or paths.", "RPBE": "Converged in the same way at its own lattice constant (+3.3%), with a cutoff of 420 eV. Its points began at r²SCAN+rVV10's, and it had no search of its own for other sites or paths.", "search": "The learned potential PET-MAD-S v1.6.0, corrected to this case's 12 r²SCAN+rVV10 points, proposed the structures. From 6 unlike places it found 3 sites and traced 3 paths between sites, and 6 exchanges with one surface atom, of which DFT followed the lowest if it came within about 0.6 eV of the hops. Every energy here is DFT's, but which sites a saddle joins, and the stability of each point in other directions, rest on that corrected potential. An exchange that DFT didn't follow can still end far below the adatom's lowest site.", "left_out": "The energies have no zero-point or thermal part, and no spin–orbit coupling. The cell is neutral, and the surface has no defects but those named."}, "known_errors": ["No measurement on a strained, capped, alloyed or partly covered metal was compared. Against 87 measured barriers on flat faces, mostly of metals, r²SCAN+rVV10's median error is 26% (0.08 eV), more often too high than too low, which misses our mark of 20%. Between cases that share an adatom or a substrate and differ by over 0.1 eV, it has the right order in 169 of 186 pairs, with a mean error of 47% of the mean difference. The measurements have errors too, and those of different laboratories sometimes differ severalfold. On the 67 that all three have, the median errors are 25% in r²SCAN+rVV10, 26% in PBEsol and 19% in RPBE.", "Against 26 measured adsorption energies of metal atoms, nearly all on metals, r²SCAN+rVV10's median error is 26% (0.53 eV; always guessing the measured median gives 15%), and it binds too strongly in 21. That misses our mark of 10%.", "A harder search from other starts, begun on another potential, was made for 24 random cases of this sort. It changed none of 31 barriers by over 0.03 eV, and 2 more had a value in only one of the searches. Rearranged structures are only met by chance, and it met one over 0.1 eV below the usual search's lowest in 1 of those cases. In one its lowest site was 1.6 eV (20%) higher.", "In 15 random cases on flat metals, two more layers with a finer k-mesh and more vacuum changed barriers by a mean of 0.01 eV (2% of their mean size) and at most 0.03 eV, and adsorption energies by a mean of 0.04 eV (1% or less of their mean size) and at most 0.14 eV. In 1 case the larger cell gave no barrier. In one more the two cells' lowest sites were unlike structures, 2.8 eV apart.", "In 11 random cases on flat metals, a wider cell changed barriers by a mean of 0.01 eV (3% of their mean size) and at most 0.07 eV, and adsorption energies by a mean of 0.04 eV (1% of their mean size) and at most 0.11 eV. In one more the two cells' lowest sites were unlike structures, 1.1 eV apart."], "meanings": "An adsorption energy is from the clean slab and the free atom, and is negative where the atom binds. A barrier for hopping is the highest saddle on the lowest route that was found from the adatom's lowest site to a copy of it, less that site's energy. A structure counts as rearranged, and not as a site, if an atom of the slab has left its place, or if the adatom lies over 2 Å below where it would touch the slab from above (by covalent radii).", "energies_eV": {"barrier for hopping, in the easiest direction": {"r²SCAN+rVV10": 0.06, "PBEsol": 0.068, "RPBE": 0.05}, "adsorption energy": {"r²SCAN+rVV10": -4.078, "PBEsol": -4.271, "RPBE": -3.235}}, "agreement_between_methods": ["The barrier for hopping spans 0.018 eV among these 3 methods, or 30% of their mean size.", "The adsorption energy spans 1.036 eV among these 3 methods, or 27% of their mean size.", "They agree on the sign of each energy that more than one of them gives."], "rates_per_second": {"about": "At 25, 100, 250 and 400 °C, for crossing one copy of that saddle from the site that its barrier counts from, by transition-state theory with no tunnelling or recrossing. Every method takes r²SCAN+rVV10's prefactors, which treat the adatom alone, on a held slab, as a quantum harmonic oscillator. The prefactors haven't been checked against measurements, and an error of 0.1 eV in a barrier changes a rate 49-fold at 25 °C and 5.6-fold at 400 °C.", "hopping, in the easiest direction": {"prefactor": "1.9e12, 1.9e12, 1.9e12, 1.9e12 (from vibrations of 2.2, 2.2 and 3.7 THz at the site, and 2.6 and 3.7 THz across the saddle)", "note": "The barrier is under 3 kT from 25 °C in r²SCAN+rVV10, PBEsol and RPBE. The motion is then no longer by separate hops, and the rate is only a scale.", "r²SCAN+rVV10": "1.9e11, 3.0e11, 5.1e11, 6.9e11", "PBEsol": "1.4e11, 2.3e11, 4.3e11, 6.0e11", "RPBE": "2.8e11, 4.1e11, 6.4e11, 8.2e11", "fastest_over_slowest": "2, 1.8, 1.5, 1.4"}}, "routes_in_r²SCAN+rVV10": {"barrier for hopping, in the easiest direction": "Routes of this height span the whole plane. On the corrected potential one of them has 4 moves, of 0.7, 1.0, 1.0 and 0.7 Å, and advances by (-1.5, 2.5) Å."}, "sites_and_saddles_in_r²SCAN+rVV10": {"lowest site": {"place": "an fcc hollow (above no atom of the second layer)", "nearest_neighbours_A": "3 Ag at 2.60", "height_over_the_clean_slab's_outermost_atom_A": 1.85, "most_displaced_atom_of_the_slab": "Ag, by 0.12 Å", "adatom's_Bader_charge_e": -0.44, "adatom's_Hirshfeld_moment_muB": 0.0, "change_in_the_work_function_eV": 0.16, "atoms_around_the_adatom_A": "Pt 0.00 0.00 0.00; Ag 1.56 -0.91 -1.87; Ag -0.01 1.81 -1.87; Ag -1.57 -0.91 -1.86; Ag 2.90 1.68 -1.82; Ag -0.01 -3.37 -1.83; Ag -2.92 1.68 -1.83"}, "saddle of the hop": {"energy_over_the_lowest_site_eV": 0.06, "place": "0.3 Å from an hcp hollow (above an atom of the second layer)", "nearest_neighbours_A": "2 Ag at 2.57, 1 Ag at 2.67", "height_over_the_clean_slab's_outermost_atom_A": 1.85, "most_displaced_atom_of_the_slab": "Ag, by 0.20 Å", "adatom's_Bader_charge_e": -0.45, "adatom's_Hirshfeld_moment_muB": 0.0, "change_in_the_work_function_eV": 0.17, "adatom's_rough_share_of_the_motion_along_the_path": 0.61, "atoms_around_the_adatom_A": "Pt 0.00 0.00 0.00; Ag 0.35 -1.70 -1.90; Ag -1.30 1.15 -1.90; Ag 1.75 1.00 -1.76; Ag -2.54 -1.47 -1.75; Ag 0.29 3.57 -1.83; Ag 3.24 -1.54 -1.83; Ag 0.28 0.16 -4.14"}, "other site 1": {"energy_over_the_lowest_site_eV": 0.02, "place": "a bridge", "nearest_neighbours_A": "2 Ag at 2.56, 1 Ag at 2.81, 1 Ag at 2.94", "height_over_the_clean_slab's_outermost_atom_A": 1.8, "most_displaced_atom_of_the_slab": "Ag, by 0.27 Å", "adatom's_Bader_charge_e": -0.45, "adatom's_Hirshfeld_moment_muB": 0.0, "change_in_the_work_function_eV": 0.16, "atoms_around_the_adatom_A": "Pt 0.00 0.00 0.00; Ag -0.76 1.54 -1.89; Ag 0.96 -1.43 -1.89; Ag -1.97 -1.14 -1.64; Ag 2.12 1.22 -1.62; Ag 0.80 0.46 -4.10; Ag -3.61 1.33 -1.79; Ag -0.65 -3.80 -1.79"}}, "clean_surface": {"work_function_eV": {"r²SCAN+rVV10": 4.48, "PBEsol": 4.55, "RPBE": 4.19}, "top_layer's_d_band_centre_from_the_Fermi_level_eV": {"r²SCAN+rVV10": {"Ag": -4.4}}}, "free_atom": {"moment_muB": {"r²SCAN+rVV10": 2.0, "PBEsol": 2.0, "RPBE": 2.0}, "has_fractional_occupations_in": ["PBEsol"]}, "run_times": ["r²SCAN+rVV10 relaxation of a bulk metal in the DFT code (1 atoms): 8 s on 8 vCPUs (AMD EPYC).", "r²SCAN+rVV10 relaxation of a clean slab (64 atoms): 350 s on 16 vCPUs (AMD EPYC).", "search for sites and paths on the learned potential PET-MAD-S v1.6.0 (65 atoms): 218 s on 8 vCPUs (Intel Xeon).", "r²SCAN+rVV10 single points that steer the search in the DFT code, 3 runs (65 atoms): 18 to 19 s each on one H100.", "search for sites and paths on the learned potential PET-MAD-S v1.6.0, corrected to the DFT points so far, 2 runs (65 atoms): 120 to 459 s each on 8 vCPUs (AMD EPYC, Intel Xeon).", "r²SCAN+rVV10 points that settle a minimum, and its search for lower states, in the DFT code, 2 runs (65 atoms): 40 s each on one H100.", "r²SCAN+rVV10 points that settle a saddle, and its search for lower states, in the DFT code, 2 runs (65 atoms): 57 to 73 s each on one H100.", "r²SCAN+rVV10 single point of a clean slab, with the search for lower states, in the DFT code (64 atoms): 27 s on one H100.", "r²SCAN+rVV10 states of a free atom in the DFT code (1 atoms): 323 s on 8 vCPUs (AMD EPYC).", "r²SCAN+rVV10 single points for the adatom's vibrations in the DFT code, 2 runs (65 atoms): 25 to 26 s each on one H100.", "PBEsol relaxation of a bulk metal in the DFT code (1 atoms): 8 s on 8 vCPUs (AMD EPYC).", "PBEsol relaxation of a clean slab, 2 runs (64 atoms): 33 to 220 s each on 16 vCPUs (AMD EPYC, AMD EPYC 9755).", "PBEsol single point of a clean slab, with the search for lower states, in the DFT code (64 atoms): 341 s on 16 vCPUs (AMD EPYC 9755).", "PBEsol states of a free atom in the DFT code (1 atoms): 16 s on 8 vCPUs (AMD EPYC).", "PBEsol points that settle a minimum, and its search for lower states, in the DFT code, 2 runs (65 atoms): 29 to 30 s each on one H100.", "PBEsol points that settle a saddle, and its search for lower states, in the DFT code, 2 runs (65 atoms): 29 to 55 s each on one H100.", "RPBE relaxation of a bulk metal in the DFT code (1 atoms): 8 s on 8 vCPUs (AMD EPYC).", "RPBE relaxation of a clean slab, 2 runs (64 atoms): 32 to 329 s each on 16 vCPUs (AMD EPYC, Intel Xeon 6975P-C).", "RPBE single point of a clean slab, with the search for lower states, in the DFT code (64 atoms): 416 s on 16 vCPUs (Intel Xeon).", "RPBE states of a free atom in the DFT code (1 atoms): 24 s on 8 vCPUs (AMD EPYC).", "RPBE points that settle a minimum, and its search for lower states, in the DFT code, 2 runs (65 atoms): 26 to 36 s each on one H100.", "RPBE points that settle a saddle, and its search for lower states, in the DFT code, 2 runs (65 atoms): 30 to 39 s each on one H100."]}